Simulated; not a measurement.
{"formula": "NpH3CPO5", "space_group": "P-1", "property": "lattice thermal conductivity", "of": {"temperature_K": 300}, "method": {"name": "harmonic phonons by finite displacements in r²SCAN+rVV10", "program": "Our DFT code for the forces and phonopy 4.13 for the interpolation, with our own scripts for the force constants and sums", "known_error": "In our tests of r²SCAN, 11 of 136 crystals with a measured structure had an imaginary mode, and in 7 crystals whose lowest mode was at 20i to 73i cm⁻¹, VASP's lay within 9 cm⁻¹ of it."}, "notes": ["Wavevectors q are in the reciprocal axes of the conventional cell.", "The vibrations are calculated without spin–orbit coupling, which can shift them with such heavy atoms.", "We haven't tested the vibrations of any compound of Np, Pu, Am or Cm against measurement.", "The remaining notes are on the crystal's structure and ground state.", "A partly filled 5f shell has several states in r²SCAN, and a calculation can end in one that is up to 0.1 eV per atom above the lowest, with another gap and another ranking of the magnetic orders.", "The ground state's moments on neptunium are the spins alone, without the orbital moments that spin–orbit coupling brings. The real moments on neptunium, and their order, may be quite different, or they may vanish.", "r²SCAN puts the filled 5f levels of neptunium too high and the empty ones too low, so the real gap may be much wider than r²SCAN's, as it was by 1.5 to 2 eV in our tests of three dioxides.", "With spin–orbit coupling a gap in r²SCAN+rVV10 is usually too narrow, so it needn't be nearer the real one than the gap without.", "r²SCAN+rVV10 can choose the wrong magnetic order, or give one to a crystal that really has none."], "caution": "Some of these results are doubtful; see the notes after them.", "structure": {"cell": {"a": 6.244, "b": 6.67, "c": 7.059, "alpha": 90.68, "beta": 100.65, "gamma": 97.5}, "sites": [["Np", "2i", 0.0222, 0.3541, 0.253], ["H", "2i", 0.4081, 0.0831, 0.6895], ["H", "2i", 0.4194, 0.1219, 0.9415], ["H", "2i", 0.4529, 0.3334, 0.7942], ["C", "2i", 0.3677, 0.1806, 0.7993], ["P", "2i", 0.0806, 0.1905, 0.7594], ["O", "2i", 0.014, 0.3168, 0.5809], ["O", "2i", 0.026, 0.32, 0.923], ["O", "2i", 0.0511, 0.0197, 0.2592], ["O", "2i", 0.2642, 0.7013, 0.7983], ["O", "2i", 0.308, 0.4112, 0.3048]], "relaxed_in": "r²SCAN+rVV10", "starting_structure": "a measured one from the Crystallography Open Database"}, "values": {"conductivity_W_per_m_K": null}, "ground_state": {"method": "r²SCAN+rVV10", "program": "our DFT code", "energy_above_hull_meV_per_atom": 210, "magnetic_order": "antiferromagnetic"}, "notes_on_the_results": {"notes": ["No conductivity was calculated, since the Boltzmann equation needs every phonon to be real.", "There are imaginary modes at 4 of the 9 wavevectors that were calculated. The lowest calculated mode is 28i cm⁻¹ at q = (0, 1/2, 0). It has 37% of its kinetic energy on O, 27% on C and 21% on Np. H moves furthest. So the crystal would distort at 0 K, unless zero-point motion prevents it. Heat can make such a structure stable, which harmonic phonons can't show."]}, "run_times": {"this_property": ["Our DFT code, r²SCAN+rVV10 single point, 365 runs (spin-polarised): from 2.6 min (22 atoms, 96 k-points) to 12 min (66 atoms, 30 k-points) on 16 vCPUs, summing to 41 h.", "Our DFT code, PBEsol+U single point, 4 runs (22 atoms, spin-polarised): from 32 s (3×3×3 k-mesh, light settings) to 61 s (36 k-points) on 4 vCPUs, summing to 3.1 min.", "Our DFT code, PBEsol+U search for the lowest filling of the orbitals, 2 runs (22 atoms, spin-polarised, light settings): 21 s (8 k-points) and 56 s (12 k-points) on 4 vCPUs (AMD EPYC).", "Our DFT code, PBEsol+U relaxation, stopped by an error (22 atoms, 36 k-points, spin-polarised, 30 steps): 7.4 min on 16 vCPUs (AMD EPYC).", "Our DFT code, PBEsol+U relaxation, 2 runs (22 atoms, spin-polarised): 68 s (36 k-points, 4 steps) and 3.5 min (144 k-points, 2 steps) on 16 vCPUs (AMD EPYC).", "Our DFT code, PBEsol+U single point with band energies, 2 runs (22 atoms, 144 k-points, spin-polarised): 57 s (bands at 14 k-points) and 84 s (bands at 141 k-points) on 16 vCPUs (AMD EPYC).", "Our DFT code, PBEsol+U DFPT permittivity and Born charges with their ground state (22 atoms, 48 k-points, spin-polarised): 5.2 min on 16 vCPUs (AMD EPYC).", "phonopy, phonon spectrum and thermal properties from given force constants (22 atoms): 16 s on 4 vCPUs (Intel Xeon).", "phonopy, phonon density of states from given force constants (22 atoms): 6 s on 4 vCPUs (Intel Xeon).", "Together these used 656 vCPU-hours."]}}